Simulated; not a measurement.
{"formula": "V2(PO4)3", "space_group": "P-1", "property": "band gap and magnetic moments under pressure", "method": {"name": "r²SCAN+U (U = 1 eV on V), from cells of slightly less and more volume with the shape and atoms relaxed, at 0 K", "program": "dft", "known_error": "In our tests of r²SCAN on nine mostly stiff crystals without moments, the gap's dE/d ln V was on average 1.0 eV from the measured one and its dE/dP 7 meV per GPa, though a soft crystal's error per GPa can be many times that, and those tests say nothing of a magnet's slopes."}, "notes": ["The remaining notes are on the crystal's structure and ground state.", "r²SCAN+U can choose the wrong magnetic order, or give one to a crystal that really has none.", "A U can give moments to a compound with one d electron that really has none, as it does the metal SrVO₃, and VO₂, whose ions really pair.", "With a U, an order of the d orbitals can distort a crystal far more than it really does."], "caution": "Some of these results are doubtful; see the notes after them.", "structure": {"cell": {"a": 8.287, "b": 8.318, "c": 8.599, "alpha": 61.4, "beta": 61.51, "gamma": 60.28}, "sites": [["V", "2i", 0.1398, 0.1332, 0.0838], ["V", "2i", 0.3541, 0.3627, 0.4271], ["P", "2i", 0.0234, 0.4673, 0.2538], ["P", "2i", 0.2489, 0.9701, 0.751], ["P", "2i", 0.4684, 0.7507, 0.2512], ["O", "2i", 0.0087, 0.3636, 0.9224], ["O", "2i", 0.0917, 0.9044, 0.7712], ["O", "2i", 0.0993, 0.2742, 0.2169], ["O", "2i", 0.162, 0.5298, 0.5808], ["O", "2i", 0.1869, 0.4676, 0.2921], ["O", "2i", 0.1931, 0.9919, 0.9403], ["O", "2i", 0.2318, 0.1651, 0.5984], ["O", "2i", 0.2684, 0.9108, 0.235], ["O", "2i", 0.3735, 0.1846, 0.925], ["O", "2i", 0.4476, 0.8127, 0.7163], ["O", "2i", 0.4763, 0.5586, 0.2648], ["O", "2i", 0.488, 0.7434, 0.423]], "relaxed_in": "r²SCAN+U (U = 1 eV on V)", "starting_structure": "a calculated one from the Materials Project"}, "values": {"gap_slope_with_pressure_meV_per_GPa": 17.4, "gap_slope_with_log_volume_eV": -1.06, "least_direct_gap_slope_with_log_volume_eV": -0.5, "log_moment_slope_with_log_volume": 0.48, "hydrostatic_bulk_modulus_GPa": 61.0}, "ground_state": {"method": "r²SCAN+U", "program": "dft", "energy_above_hull_meV_per_atom": 25, "band_gap_eV": 0.75, "magnetic_order": "ferromagnetic", "kind_of_order_is_decided_in_this_method": false}, "notes_on_the_results": {"notes": ["With 2% less and more volume (steps of 0.02 in ln V), and the shape and atoms relaxed, in the same magnetic order, the pressure changes by +1.25 and −1.19 GPa, which is a bulk modulus of 61.0 GPa. Each 1% of volume changes a by 0.28%, b by 0.31% and c by 0.31%, and the angles too.", "The r²SCAN+U gap changes by +18 meV when squeezed and by −24 meV when stretched, so dE/d ln V is −1.06 eV and dE/dP is 17.4 meV per GPa.", "The least direct gap changes by +9 meV when squeezed and by −11 meV when stretched, so its dE/d ln V is −0.50 eV and its dE/dP is 8.1 meV per GPa.", "The integral of the spin density's size, which is 0.08 μB per atom, changes by −0.93% when squeezed and by +0.98% when stretched, so d ln m/d ln V is 0.48. The net moment doesn't change.", "A slope of under 1 eV in the volume is within the method's error, so even its sign is unsure.", "The remaining notes are on the crystal's structure and ground state.", "The crystal's relaxation began in space group R-3c with 34 atoms in the primitive cell, and didn't keep that symmetry."]}, "run_times": {"this_property": ["r²SCAN+U relaxation in a fixed cell, 9 runs (68 atoms, 60 k-points, spin-polarised): from 5.9 min (6 steps) to 17 min (9 steps) on 16 vCPUs, summing to 99 min.", "r²SCAN+U single point, 3 runs (34 atoms, spin-polarised): from 69 s (108 k-points) to 1.7 min (5×5×5 k-mesh) on 16 vCPUs (Intel Xeon), summing to 4.4 min.", "r²SCAN+U single point with band energies, 3 runs (34 atoms, spin-polarised): from 91 s (5×5×5 k-mesh, bands at 50 k-points) to 2.1 min (5×5×5 k-mesh, bands at 51 k-points) on 16 vCPUs (Intel Xeon), summing to 5.5 min.", "Together these used 29 vCPU-hours."]}}